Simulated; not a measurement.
{"material": "amorphous SiO₂/largely crystalline HfO₂ with an oxide layer of 50% Ca and 50% Ga", "family": "dipole layers between amorphous silica and largely crystalline hafnia", "design": {"dopant": "Ca", "codopant": "Ga", "share": 50}, "added_cations_1e14_per_cm2": {"Ca": 3.63, "Ga": 3.63}, "method": "Learned potentials made this structure. NEP89 quenched the two films, and PET-MAD relaxed them, and then, with every mass set to 25 u, melted the middle of the stack at 5000 K, held it at 3200 K for 4.5 ps, cooled it to 1400 K in 9 ps and then to 100 K, and relaxed it. r²SCAN at 500 eV (PAW, Γ point, dipole correction) then relaxed it for up to 12 steps, towards 0.12 eV/Å. Atoms tagged 0 stayed where the potentials put them, and those tagged 2 moved as one body. The undoped stacks' and crystalline oxides' values were calculated beforehand in the DFT code, with the same PAW files. A threshold shift is the vacuum step of a blank, which is the same stack with a layer of HfO₂, less this stack's.", "check_against_measurements": "This method missed its check: for six elements, differences between mean shifts were 0.32 V off, where 0.25 was allowed and predicting no change gives 0.44. That supports a large change's direction, and not its size. The other quantities are unchecked. No measured shift was compared for Ca. No measured shift was compared for Ga.", "limits": "There is no silicon channel, gate metal or fixed charge, and the layer was put at the interface by hand. The potentials have no explicit long-range electrostatics. PET-MAD's energies favour large dipoles more than r²SCAN's do, so it probably exaggerates differences between layers. The slab's free faces can set its gap. The melt's height is fixed by an assumed volume for each oxide, which the added thickness mostly repeats.", "note": "This is one small glass. Its step scatters from glass to glass by 0.6 to 1.2 V, depending on the layer, so only the mean of many is a prediction. A state's shares are as the DFT code divides it among the atoms, and another division would give other shares.", "zero_of_the_shifts": "The blank only adds HfO₂ to HfO₂, which should shift nothing, yet its vacuum step lies 0.26 ± 0.05 V from that of the stack with no layer, for an unknown cause. So the zero of these shifts is unsure by about that much, and those from the blank were mostly more negative than the measured ones.", "threshold_shift_of_all_cells_V": {"mean": -0.454, "standard_error": 0.081, "cells": 127, "mean_from_the_stack_with_no_layer": -0.193}, "r2SCAN": {"vacuum_step_hafnia_less_silica_eV": -0.132, "slab_gap_eV": 4.06, "highest_filled_state_shares": {"Si": 0.02, "O": 0.94, "Hf": 0.01, "Ga": 0.01, "Ca": 0.01}, "lowest_empty_state_shares": {"Si": 0.24, "O": 0.71, "Hf": 0.0, "Ga": 0.01, "Ca": 0.03}, "threshold_shift_V": -1.78, "largest_force_left_eV_per_angstrom": 0.097, "dopants": {"Ca": {"effective_coordination_number": 5.28, "oxygen_bond_angstrom": 2.359, "share_of_its_oxygens_on_Si": 0.52, "share_of_its_oxygens_on_Hf": 0.48}, "Ga": {"effective_coordination_number": 4.13, "oxygen_bond_angstrom": 1.861, "share_of_its_oxygens_on_Si": 0.41, "share_of_its_oxygens_on_Hf": 0.53}}, "Si_O_Si_bridges": 41, "oxygens_on_one_Si": 14, "O_O_bonds": 0}, "structure_from_the_learned_potentials": {"cell_angstrom": [10.5, 10.5, 29.0], "elements": "Si Si O O O O Si Si O Si Si Si O O Si O O O O O Si Si Si O Si Si O O Si Si O Si O O O O O Si Si O O O O O O O O O O O Si O Si O O O Si O O O Si O O O O O O O O Si Si O O O O O O O O Hf Hf O Hf Hf O O Hf O O Hf Hf O O O Hf O O O O O O O Hf O O Hf Hf Hf Hf O O Hf Hf O O O Hf Hf O O O O O O Hf O O Hf Hf O O O O Hf O O Hf O O O Hf O Hf O O O Ga O Ga Ca O Ca Ca O O O Ga O O Ca O Ga", "tags": "010100010111011111010101011000001110111100011011101101011010000110011010122222112222222112211212121211111112222112212221112122121212211111221111111111111111111111", "positions_angstrom": [[0.085, 1.847, 6.49], [1.166, 8.331, 9.574], [5.733, 1.923, 9.153], [10.264, 1.521, 12.007], [9.48, 2.924, 5.859], [9.494, 8.159, 6.43], [8.336, 3.964, 6.486], [9.074, 8.904, 14.507], [6.788, 7.422, 6.2], [3.077, 2.75, 11.558], [6.793, 2.333, 10.32], [2.482, 10.146, 11.838], [6.843, 3.628, 5.911], [9.996, 7.036, 17.335], [5.006, 8.577, 11.386], [4.887, 0.935, 13.88], [5.72, 7.366, 12.177], [7.784, 8.265, 13.694], [8.656, 5.58, 6.382], [6.362, 3.47, 14.711], [0.212, 9.227, 6.781], [0.028, 3.064, 11.607], [4.4, 2.756, 8.758], [8.751, 5.589, 10.331], [8.275, 7.118, 6.862], [8.845, 7.112, 9.926], [1.526, 9.418, 10.715], [4.267, 8.167, 5.419], [3.259, 9.254, 6.169], [3.869, 7.798, 8.537], [1.657, 8.867, 6.058], [5.261, 3.991, 6.172], [9.379, 3.945, 12.369], [8.091, 7.98, 11.115], [10.058, 7.656, 14.717], [4.216, 2.88, 5.547], [3.616, 9.003, 12.037], [6.054, 0.592, 12.824], [7.304, 7.345, 12.488], [3.67, 3.276, 10.107], [1.594, 2.156, 5.941], [10.28, 0.24, 6.294], [2.362, 7.375, 8.965], [4.797, 8.123, 9.838], [8.84, 9.604, 15.932], [8.092, 7.309, 8.482], [8.26, 1.716, 9.79], [2.995, 1.11, 11.315], [7.084, 3.859, 10.773], [3.715, 9.208, 7.74], [8.198, 4.732, 11.577], [9.811, 9.878, 13.461], [5.203, 6.975, 6.098], [7.64, 5.78, 12.669], [8.313, 3.641, 8.066], [5.982, 9.845, 11.697], [6.432, 7.769, 16.62], [0.012, 2.103, 8.092], [10.422, 7.429, 10.057], [4.516, 6.73, 7.538], [3.172, 1.799, 6.218], [5.078, 5.465, 5.472], [3.427, 1.845, 7.829], [10.204, 3.447, 10.071], [1.585, 3.392, 11.815], [3.462, 0.288, 5.662], [4.916, 3.97, 7.785], [7.452, 0.47, 13.555], [6.279, 1.743, 11.696], [9.313, 2.744, 8.96], [10.271, 6.485, 15.79], [0.502, 9.185, 8.4], [2.731, 0.692, 17.828], [4.323, 4.182, 21.768], [1.847, 2.427, 23.526], [4.656, 5.932, 23.58], [9.906, 2.425, 23.581], [1.847, 5.929, 23.527], [10.433, 0.681, 17.875], [7.59, 4.442, 15.895], [3.213, 9.429, 22.053], [7.096, 9.43, 23.525], [5.801, 7.678, 23.155], [0.549, 4.174, 23.156], [4.323, 0.68, 21.769], [1.796, 7.68, 21.567], [0.548, 7.675, 23.154], [1.35, 6.149, 15.616], [1.875, 10.364, 13.286], [0.552, 0.675, 23.156], [8.464, 9.428, 22.053], [0.985, 1.905, 14.959], [8.192, 6.074, 19.921], [9.576, 0.676, 21.768], [4.104, 2.409, 18.082], [7.046, 7.675, 21.568], [2.923, 2.374, 19.855], [1.847, 9.427, 23.526], [6.825, 6.371, 15.949], [7.097, 5.93, 23.527], [7.98, 4.542, 17.953], [5.238, 0.668, 17.769], [6.682, 4.158, 19.47], [5.367, 4.08, 17.824], [7.919, 0.584, 17.999], [1.516, 7.548, 19.545], [1.459, 4.055, 19.492], [3.212, 5.931, 22.053], [5.798, 0.678, 23.155], [4.655, 9.428, 23.58], [7.094, 2.427, 23.525], [4.042, 9.462, 18.002], [9.189, 9.477, 18.019], [9.906, 5.926, 23.578], [1.796, 4.178, 21.57], [5.242, 7.567, 17.83], [8.462, 2.425, 22.054], [8.463, 5.926, 22.053], [4.653, 2.432, 23.581], [8.166, 9.38, 19.91], [5.582, 2.39, 19.637], [3.165, 9.036, 16.142], [9.573, 4.174, 21.769], [8.142, 2.506, 19.825], [3.213, 2.43, 22.053], [7.046, 0.677, 21.569], [0.386, 2.333, 19.716], [5.798, 4.179, 23.156], [9.317, 2.373, 18.112], [7.043, 4.18, 21.57], [7.631, 8.042, 17.785], [1.796, 0.68, 21.568], [9.574, 7.677, 21.766], [6.678, 7.668, 19.546], [5.546, 9.393, 19.599], [2.935, 5.837, 19.946], [6.61, 0.629, 19.484], [5.623, 5.894, 19.663], [4.324, 7.68, 21.766], [9.906, 9.426, 23.58], [1.424, 0.605, 19.367], [0.032, 4.077, 17.91], [4.12, 5.727, 18.131], [2.878, 9.411, 19.798], [0.34, 9.163, 19.245], [3.757, 2.565, 15.92], [9.436, 5.658, 18.524], [2.667, 7.409, 17.973], [2.77, 7.27, 16.033], [7.013, 0.7, 15.808], [2.742, 4.089, 17.939], [1.648, 3.844, 15.869], [8.61, 10.419, 11.682], [5.994, 9.127, 15.953], [0.394, 5.888, 19.692], [3.934, 5.905, 16.151], [4.734, 2.84, 14.368], [8.4, 2.597, 16.351], [3.91, 3.285, 12.804], [2.86, 0.549, 15.272], [9.419, 5.166, 15.44], [0.346, 0.876, 13.685]]}, "structure_after_r2SCAN": {"cell_angstrom": [10.5, 10.5, 29.0], "elements": "Si Si O O O O Si Si O Si Si Si O O Si O O O O O Si Si Si O Si Si O O Si Si O Si O O O O O Si Si O O O O O O O O O O O Si O Si O O O Si O O O Si O O O O O O O O Si Si O O O O O O O O Hf Hf O Hf Hf O O Hf O O Hf Hf O O O Hf O O O O O O O Hf O O Hf Hf Hf Hf O O Hf Hf O O O Hf Hf O O O O O O Hf O O Hf Hf O O O O Hf O O Hf O O O Hf O Hf O O O Ga O Ga Ca O Ca Ca O O O Ga O O Ca O Ga", "tags": "010100010111011111010101011000001110111100011011101101011010000110011010122222112222222112211212121211111112222112212221112122121212211111221111111111111111111111", "positions_angstrom": [[0.085, 1.847, 6.49], [1.134, 8.284, 9.558], [5.733, 1.923, 9.153], [10.218, 1.344, 12.067], [9.48, 2.924, 5.859], [9.494, 8.159, 6.43], [8.336, 3.964, 6.486], [9.163, 8.452, 14.407], [6.788, 7.422, 6.2], [3.076, 2.585, 11.546], [6.833, 2.209, 10.301], [2.496, 10.033, 11.776], [6.843, 3.628, 5.911], [10.054, 6.434, 17.159], [5.023, 8.439, 11.344], [4.923, 0.553, 13.767], [5.662, 7.197, 12.151], [7.766, 8.02, 13.66], [8.656, 5.58, 6.382], [6.413, 3.02, 14.538], [0.212, 9.227, 6.781], [0.013, 2.879, 11.652], [4.4, 2.756, 8.758], [8.78, 5.456, 10.298], [8.275, 7.118, 6.862], [8.833, 6.988, 9.909], [1.456, 9.344, 10.718], [4.267, 8.167, 5.419], [3.259, 9.254, 6.169], [3.869, 7.798, 8.537], [1.657, 8.867, 6.058], [5.261, 3.991, 6.172], [9.379, 3.802, 12.38], [8.05, 7.794, 11.104], [10.01, 7.094, 14.504], [4.216, 2.88, 5.547], [3.615, 8.876, 11.93], [6.148, 0.366, 12.755], [7.246, 7.141, 12.453], [3.656, 3.219, 10.125], [1.594, 2.156, 5.941], [10.28, 0.24, 6.294], [2.362, 7.375, 8.965], [4.857, 8.034, 9.787], [8.961, 9.06, 15.864], [8.092, 7.309, 8.482], [8.282, 1.641, 9.705], [3.008, 0.968, 11.198], [7.106, 3.729, 10.752], [3.715, 9.208, 7.74], [8.225, 4.585, 11.549], [9.894, 9.491, 13.406], [5.203, 6.975, 6.098], [7.595, 5.588, 12.623], [8.313, 3.641, 8.066], [6.054, 9.658, 11.601], [6.516, 7.107, 16.492], [0.012, 2.103, 8.092], [10.398, 7.357, 9.998], [4.516, 6.73, 7.538], [3.172, 1.799, 6.218], [5.078, 5.465, 5.472], [3.427, 1.845, 7.829], [10.211, 3.335, 10.122], [1.575, 3.183, 11.854], [3.462, 0.288, 5.662], [4.916, 3.97, 7.785], [7.536, 0.199, 13.491], [6.388, 1.548, 11.662], [9.313, 2.744, 8.96], [10.319, 5.943, 15.591], [0.502, 9.185, 8.4], [2.796, -0.011, 17.712], [4.349, 3.478, 21.643], [1.872, 1.722, 23.4], [4.681, 5.227, 23.454], [9.931, 1.72, 23.455], [1.872, 5.225, 23.401], [10.509, -0.019, 17.764], [7.721, 3.833, 15.727], [3.238, 8.724, 21.927], [7.121, 8.726, 23.399], [5.826, 6.973, 23.029], [0.575, 3.47, 23.03], [4.349, -0.025, 21.644], [1.821, 6.975, 21.442], [0.574, 6.971, 23.029], [1.4, 5.67, 15.389], [1.902, 10.24, 13.221], [0.577, -0.03, 23.03], [8.489, 8.723, 21.927], [0.944, 1.45, 15.093], [8.245, 5.374, 19.792], [9.601, -0.028, 21.642], [4.156, 1.732, 18.011], [7.071, 6.971, 21.442], [2.947, 1.664, 19.744], [1.872, 8.722, 23.4], [6.927, 5.754, 15.755], [7.123, 5.226, 23.402], [7.984, 3.973, 17.78], [5.302, 0.012, 17.648], [6.752, 3.481, 19.335], [5.397, 3.4, 17.742], [7.99, -0.09, 17.902], [1.596, 6.878, 19.416], [1.465, 3.382, 19.381], [3.238, 5.227, 21.928], [5.824, -0.027, 23.03], [4.68, 8.723, 23.454], [7.119, 1.722, 23.399], [4.112, 8.781, 17.869], [9.26, 8.789, 17.93], [9.932, 5.221, 23.452], [1.821, 3.474, 21.444], [5.319, 6.84, 17.669], [8.488, 1.72, 21.928], [8.488, 5.222, 21.927], [4.678, 1.727, 23.456], [8.207, 8.68, 19.791], [5.633, 1.703, 19.538], [3.274, 8.403, 15.973], [9.599, 3.469, 21.644], [8.196, 1.85, 19.669], [3.238, 1.726, 21.927], [7.071, -0.027, 21.443], [0.425, 1.648, 19.579], [5.823, 3.475, 23.031], [9.392, 1.668, 17.965], [7.068, 3.475, 21.444], [7.702, 7.361, 17.663], [1.821, -0.024, 21.442], [9.599, 6.972, 21.64], [6.734, 6.961, 19.418], [5.598, 8.689, 19.433], [2.97, 5.17, 19.816], [6.655, -0.058, 19.36], [5.664, 5.21, 19.558], [4.35, 6.975, 21.641], [9.931, 8.721, 23.454], [1.485, -0.08, 19.254], [0.047, 3.426, 17.796], [4.166, 5.038, 18.035], [2.935, 8.716, 19.679], [0.398, 8.473, 19.146], [3.813, 1.972, 15.872], [9.487, 5.012, 18.343], [2.755, 6.774, 17.829], [2.889, 6.637, 15.889], [7.038, 0.059, 15.757], [2.777, 3.416, 17.872], [1.796, 3.39, 15.789], [8.685, 10.171, 11.642], [6.073, 8.487, 15.88], [0.431, 5.243, 19.527], [3.897, 5.142, 16.031], [4.754, 2.412, 14.352], [8.406, 1.958, 16.241], [3.896, 2.991, 12.842], [2.854, 0.001, 15.26], [9.545, 4.568, 15.272], [0.304, 0.578, 13.714]]}, "run_times": ["melt and quench of 2 cells with the learned potential PET-MAD, 64 runs (162 atoms): 1,924 to 5,153 s each on 4 vCPUs (AMD EPYC, Intel Xeon).", "r²SCAN relaxation, 127 runs (162 atoms): 104 to 951 s each on 16 vCPUs (AMD EPYC, Intel Xeon).", "HSE06 single point, 4 runs (162 atoms): 453 to 1,264 s each on 16 vCPUs (AMD EPYC, Intel Xeon)."]}